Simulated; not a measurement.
{"formula": "Ni12RhGe3", "space_group": "P4/mmm", "property": "electric field gradients and quadrupole couplings", "method": {"name": "r²SCAN", "program": "our DFT code", "known_error": "In our tests on 74 crystals, none a known magnet or with a U, 83 quadrupole couplings lay typically 10% from the measured ones, but small ones can be far off, and in four salts with nearly degenerate d orbitals Fe's Mössbauer splittings were mostly 1.6 to 3 times too large."}, "notes": ["The gradients are for atoms at rest. Vzz is the tensor's principal value of largest size. A coupling is the size of eQVzz/h, for the isotope's tabulated quadrupole moment Q (Stone, IAEA, INDC(NDS)-0833, 2021). A site's number counts its element's sites in the structure's order.", "The gradients are those of the magnetic state, whose order, uneven filling of the orbitals or slight distortion can give a site a gradient or an asymmetry that the structure's symmetry forbids. Where it makes a site's atoms differ, the largest is given. An NQR line leaves out the hyperfine field of that order, which would split it.", "The remaining notes are on the crystal's structure and ground state.", "r²SCAN can give a metal moments that are too large, or that the real one lacks, and can choose the wrong order."], "caution": "Some of these results are doubtful; see the notes after them.", "structure": {"cell": {"a": 3.553, "c": 14.166}, "sites": [["Ni", "1a", 0, 0, 0], ["Ni", "1b", 0, 0, 0.5], ["Ni", "2g", 0, 0, 0.2522], ["Ni", "4i", 0, 0.5, 0.1272], ["Ni", "4i", 0, 0.5, 0.3759], ["Rh", "1c", 0.5, 0.5, 0], ["Ge", "1d", 0.5, 0.5, 0.5], ["Ge", "2h", 0.5, 0.5, 0.2524]], "relaxed_in": "r²SCAN", "starting_structure": "a calculated one from the Alexandria database"}, "values": {"sites": {"Ni1": {"Vzz_1e21_V_per_m2": 1.67, "asymmetry": 0.0, "isotope": "61Ni", "quadrupole_coupling_size_MHz": 6.53, "highest_NQR_line_MHz": 3.26}, "Ni2": {"Vzz_1e21_V_per_m2": -4.85, "asymmetry": 0.0, "isotope": "61Ni", "quadrupole_coupling_size_MHz": 19.0, "highest_NQR_line_MHz": 9.51}, "Ni3": {"Vzz_1e21_V_per_m2": -3.86, "asymmetry": 0.0, "isotope": "61Ni", "quadrupole_coupling_size_MHz": 15.1, "highest_NQR_line_MHz": 7.57}, "Ni4": {"Vzz_1e21_V_per_m2": -1.32, "asymmetry": 0.36, "isotope": "61Ni", "quadrupole_coupling_size_MHz": 5.18, "highest_NQR_line_MHz": 2.64}, "Ni5": {"Vzz_1e21_V_per_m2": -4.75, "asymmetry": 0.17, "isotope": "61Ni", "quadrupole_coupling_size_MHz": 18.6, "highest_NQR_line_MHz": 9.36}, "Rh": {"Vzz_1e21_V_per_m2": -1.47, "asymmetry": 0.0}, "Ge1": {"Vzz_1e21_V_per_m2": 0.01}, "Ge2": {"Vzz_1e21_V_per_m2": -0.21, "asymmetry": 0.0, "Vzz_axis": "along c", "isotope": "73Ge", "quadrupole_coupling_size_MHz": 0.972, "highest_NQR_line_MHz": 0.162}}}, "ground_state": {"method": "r²SCAN", "program": "our DFT code", "energy_above_hull_meV_per_atom": 48, "magnetic_order": "ferromagnetic", "kind_of_order_is_decided_in_this_method": false}, "notes_on_the_results": {"notes": ["At Ge1, a coarser mesh of k-points changes the gradient by 167%.", "At Ge2, a coarser mesh of k-points changes the gradient by 14%.", "By Löwdin's projections, Ge1's p orbital along the axis of Vzz holds 1.04 electrons, and the two across it 1.04 each on average; Ge2's p orbital along the axis of Vzz holds 1.07 electrons, and the two across it 1.06 each on average. These counts move charge from anions to cations, so they compare only between sites with like neighbours, and to about 0.03 electron. In our tests an imbalance of under 0.2 electron followed the gradient poorly.", "The gradient at Ni1, Ni2, Ni3, Ni4 and Ni5 is less sure than the known error says. In our repeats of gradients over 0.3 × 10²¹ V/m² that passed our other checks, our DFT code's and VASP's sizes differed by over a quarter at 17 of 48 sites of Ni and 12 of 44 of Ir, against 4% of all others.", "At Ni1, Ni2, Ni3, Ni4, Ni5 and Rh, a coarser mesh of k-points may change the gradient by up to a quarter, or by 0.04 × 10²¹ V/m² where it is small.", "At Ge1 the asymmetry comes out as 0.00, with Vzz along c, and 73Ge's coupling and highest NQR line as 0.035 and 0.006 MHz. Only Vzz is given as a value, and it shows only that the gradient is near zero, since in a metal so small a one may be mostly the k-mesh's noise.", "The remaining notes are on the crystal's structure and ground state.", "The magnetic order is undecided, since the lowest states are too close to rank with confidence.", "The ground state leaves out spin–orbit coupling, which is strong on Rh, and can change or remove the moments, and with them the order and any gap."]}, "run_times": {"this_property": ["Our DFT code, r²SCAN single point with electric field gradients, 2 runs (16 atoms, spin-polarised): 82 s (484 k-points) and 3.6 min (972 k-points) on 16 vCPUs (Intel Xeon).", "Our DFT code, r²SCAN single point (16 atoms, 1,352 k-points, spin-polarised): 3.4 min on 16 vCPUs (Intel Xeon).", "Together these used 2.2 vCPU-hours."]}}